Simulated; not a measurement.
{"formula": "SrPdAgSb2", "space_group": "I-4m2", "property": "Bader charges", "method": {"name": "r²SCAN+rVV10, with Bader's analysis of the density", "program": "our DFT code", "known_error": "In our tests on over 100 crystals, our DFT code's and VASP's mean charges of an element differed by 0.01 e in the median, and by about 0.3 e at most, in perchlorates, where our DFT code's match a calculation with all the electrons."}, "notes": ["A Bader charge is not an oxidation state: in a salt it's usually smaller, and in an alloy it also counts how the atoms share the space.", "Our own script averages the atoms' charges, and gives any maximum of the density on a bond between two like atoms of a non-metal or metalloid to those atoms.", "Electrons between the atoms, as in an electride, count as an atom's unless the density has a maximum there.", "The values leave out spin–orbit coupling."], "structure": {"cell": {"a": 4.609, "c": 11.522}, "sites": [["Sr", "2a", 0, 0, 0], ["Pd", "2c", 0, 0.5, 0.25], ["Ag", "2d", 0, 0.5, 0.75], ["Sb", "4e", 0, 0, 0.3768]], "relaxed_in": "r²SCAN+rVV10", "starting_structure": "a calculated one from the Alexandria database"}, "values": {"mean_charges_e": {"Sr": 1.43, "Pd": -0.54, "Ag": -0.17, "Sb": -0.36}, "mean_basin_volumes_Å3": {"Sr": 20.3, "Pd": 22.9, "Ag": 21.2, "Sb": 29.0}}, "ground_state": {"method": "r²SCAN+rVV10", "program": "our DFT code", "energy_above_hull_meV_per_atom": 68, "magnetic_order": "none"}, "run_times": {"this_property": ["Our DFT code, r²SCAN+rVV10 single point with Bader charges (5 atoms, 864 k-points): 18 s on 4 vCPUs (Intel Xeon)."]}}